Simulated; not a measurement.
{"formula": "CdIn2Se3S", "space_group": "P1", "property": "relaxed structure and formation energy", "method": {"name": "r²SCAN+rVV10", "program": "dft"}, "notes": ["A learned potential took the relaxation's first steps, and DFT finished it. No distortion of lower symmetry was looked for, except any that an order of spins or orbitals brings, so the crystal may be unstable against one.", "The hull is built from a list of measured and predicted phases of these elements, in the same method. Most of those were relaxed by a learned potential and then loosely by DFT, which in a few left the potential's cell as it was.", "A label such as In1 counts that element's sites, in the structure's order.", "The formation energy is relative to hcp Cd, fcc In, trigonal Se and orthorhombic S₈.", "Our list of phases has no other structure of this formula, so none was compared.", "The gap in r²SCAN+rVV10 is typically 20 to 30% too narrow, by our tests."], "structure": {"cell": {"a": 5.815, "b": 5.845, "c": 7.043, "alpha": 65.43, "beta": 65.73, "gamma": 89.57}, "sites": [["Cd", "1a", 0, 0, 0], ["In", "1a", 0.2461, 0.7539, 0.5077], ["In", "1a", 0.4906, 0.5056, 0.0027], ["Se", "1a", 0.0851, 0.141, 0.2809], ["Se", "1a", 0.6254, 0.587, 0.2806], ["Se", "1a", 0.8564, 0.3748, 0.7256], ["S", "1a", 0.3897, 0.8871, 0.7406]], "relaxed_in": "r²SCAN+rVV10", "before_relaxation": {"source": "a calculated one from the Open Quantum Materials Database", "space_group": "P1", "cell": {"a": 5.934, "b": 5.977, "c": 7.101, "alpha": 65.13, "beta": 65.54, "gamma": 89.29}, "sites": [["Cd", "1a", 0, 0, 0], ["In", "1a", 0.2489, 0.7547, 0.5066], ["In", "1a", 0.4933, 0.5063, 0.001], ["Se", "1a", 0.0899, 0.1425, 0.2787], ["Se", "1a", 0.628, 0.5883, 0.28], ["Se", "1a", 0.8623, 0.3791, 0.7218], ["S", "1a", 0.3892, 0.8857, 0.7407]]}}, "values": {"formation_energy_eV_per_atom": -0.724, "energy_above_hull_meV_per_atom": 17, "cohesive_energy_eV_per_atom": 3.27, "band_gap_eV": 1.51, "gap_is_direct": true, "least_direct_gap_eV": 1.51, "density_g_per_cm3": 5.21, "volume_Å3_per_atom": 27.8, "magnetic_order": "none", "dimensions_of_bonding": 3, "is_polar": true, "nearest_neighbours_Å": {"In–S": 2.48, "Cd–S": 2.55, "In–Se": 2.59}, "neighbours": {"Cd": "1 S at 2.55 Å and 3 Se (2 at 2.65 and 1 at 2.66 Å) [CdSSe₃ tetrahedron, angles 105 to 114°]", "In1 and In2": "1 S at 2.48 to 2.49 Å and 3 Se at 2.59 to 2.61 Å [InSSe₃ tetrahedron, angles 103 to 120°]", "Se1, Se2 and Se3": "2 In at 2.59 to 2.61 Å and 1 Cd at 2.65 to 2.66 Å", "S": "2 In at 2.48 and 2.49 Å and 1 Cd at 2.55 Å"}, "lowest_mixture_of_other_formulas": [{"formula": "CdIn2Se4", "space_group": "I-4", "share_of_atoms": 0.75, "formation_energy_eV_per_atom": -0.714, "structure_is_from": "the Materials Project"}, {"formula": "CdIn2S4", "space_group": "Fd-3m", "share_of_atoms": 0.25, "formation_energy_eV_per_atom": -0.819, "structure_is_from": "the Materials Project"}], "energy_above_that_mixture_meV_per_atom": 17}, "notes_on_the_results": {"notes": ["Through its 3 Se and 1 S, Cd shares corners with 8 In. Through its 3 Se and 1 S, each In shares corners with 4 Cd and 4 In (In–S/Se–In 104 to 108°).", "No moments survive from a start with parallel spins.", "The band gap is direct, at Γ."], "on_the_method": {"known_error": "On compounds with a large volume per atom in our tests, it missed measured formation enthalpies by 0.06 eV per atom and volumes by 1.7% on average. Its competing phases and elements may have used any of our builds. Put on one zero, their energies agreed within 0.13 meV per atom in nine of ten, but about one magnetic run in fifty ended in another state."}}, "run_times": {"relaxation_and_ground_state": ["The learned potential PET-MAD, first guess at the structure, which DFT may not use (7 atoms): 9 s on 4 vCPUs (AMD EPYC).", "r²SCAN+rVV10 single point (7 atoms, 4×4×4 k-mesh, spin-polarised): 30 s on 4 vCPUs (Intel Xeon).", "r²SCAN+rVV10 single point (7 atoms, 240 k-points): 28 s on 16 vCPUs (Intel Xeon).", "r²SCAN+rVV10 relaxation (7 atoms, 4×4×4 k-mesh, 6 steps): 11 s on 16 vCPUs (Intel Xeon).", "r²SCAN+rVV10 single point with band energies (7 atoms, 4×4×4 k-mesh, bands at 196 k-points): 11 s on 16 vCPUs (Intel Xeon).", "r²SCAN+rVV10 single point with band energies (7 atoms, 4×4×4 k-mesh, bands at 7 k-points): 13 s on 4 vCPUs (Intel Xeon).", "Together these used 17 vCPU-minutes."]}}